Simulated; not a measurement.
{"formula": "AcPd3Au2", "space_group": "P6/mmm", "property": "optical response and colour of a metal", "method": {"name": "r²SCAN", "program": "dft", "known_error": "In our tests on 21 metals, its reflectance near 633 nm missed the measured one by 4 percentage points in the median, but by 19 to 28 in copper, TiN and AuAl₂, and in an earlier test by 38 in VN."}, "notes": ["The spectrum is that of independent particles, without local fields or spin–orbit coupling. The free electrons' damping isn't calculated, but taken as 0.1 eV. The transitions between bands are smeared by 0.1 eV, and their lifetimes, which would smooth peaks and dips, are left out.", "A reflectance is a flat surface's at normal incidence, and the colour is that of its mirror reflection in daylight. They and ε are means over polarisations. The film is free-standing and has that mean ε, and the sunlight is AM1.5G. The sphere is far smaller than the wavelength, and a value for a range is a mean over photon energy.", "r²SCAN puts the filled d bands of Au too high, so any transitions from them begin too low, in a true metal by some tenths of an eV.", "The lowest plasmon is taken as the first energy at which ε₁ rises through zero with an ε₂ under 2, or under 5 if that zero is sharp. The strongest peak of energy loss can lie far higher. Over 8 eV ε₁ often grazes zero, so the plasmon can be many eV wide, and another zero could have counted. Its energy hasn't been tested against measurement."], "values": {"unscreened_plasma_energy_of_free_electrons_eV": 4.28, "least_unscreened_plasma_energy_over_polarisations_eV": 3.26, "polarisation_of_plasmon_and_onset": "along c", "lowest_plasmon_eV": 8.63, "interband_onset_eV": null, "reflectance_percent": {"450 nm": 53, "550 nm": 56, "633 nm": 57, "650 nm": 57}, "permittivity_at_633_nm": {"ε1": -0.46, "ε2": 22}, "interband_ε2": {"0.5 eV": 26, "0.75 eV": 27, "1 eV": 25, "1.25 eV": 28, "1.5 eV": 25, "2 eV": 21, "3 eV": 12, "5 eV": 6.4}, "plasmonic_quality_−ε1/ε2_at_633_nm": 0.02, "colour_CIELAB": {"L*": 80, "a*": 0, "b*": 3, "C*": 3}, "sunlight_absorbed_by_an_opaque_piece_percent": 43, "daylight_through_a_10_nm_film_percent": 25, "width_of_hyperbolic_range_eV": 0.0, "absorption_of_a_small_sphere_in_water_um2_per_um3": {"400 to 700 nm": 17, "700 to 1350 nm": 4.2}, "mean_interband_ε2_from_800_to_2500_nm": 26}, "structure": {"cell": {"a": 5.598, "c": 4.439}, "sites": [["Ac", "1a", 0, 0, 0], ["Pd", "3g", 0.5, 0, 0.5], ["Au", "2c", "1/3", "2/3", 0]], "relaxed_in": "r²SCAN", "starting_structure": "a calculated one from the Alexandria database"}, "ground_state": {"method": "r²SCAN", "program": "dft", "energy_above_hull_meV_per_atom": 0, "magnetic_order": "none"}, "notes_on_the_results": {"notes": ["The free electrons' plasma energy is 4.28 eV (3.3 across c and 5.8 along c). The plasmon is given for light polarised along c, where the crystal conducts best. That polarisation's ε₁ first rises through zero at 4.56 eV, but with an ε₂ of 4.5 that is too damped to count as a plasmon. With such a loss a zero counts only if its width is under a fifth of its energy, and this one's width is 1.48 eV. The lowest zero that is sharp, or has little loss, is the plasmon at 8.63 eV.", "Up to 8 eV, the mean ε₂ of the transitions between bands has a local peak of 28 at 1.2 eV. For light polarised along c, the ε₂ of the transitions between bands is already over 1 at 0.3 eV, the lowest energy that is looked at, so no onset is given. A clear window, in which it stays under 1 just above the plasmon, is looked for only where the plasmon lies under 5 eV.", "At 633 nm, by axis, ε is 5.6 + 22i across c and −13 + 20i along c. Depending on the polarisation, it reflects 52% across c and 68% along c, a contrast of 16 points.", "The absorption of a small sphere of it in water has no strong, clear peak between 0.5 and 5 eV, but rises to 73 μm² per μm³ by 5 eV. The sphere's plasmon needs ε₁ near −3.5 and a small ε₂.", "From 0.61 eV to 2.83 eV, ε₁ is negative for one polarisation and positive for another, and that is the widest of several such stretches. But to count as hyperbolic it has to be larger in size than ε₂ in both, and no such range is 0.05 eV wide. Within that stretch it comes nearest at 1.24 eV, where ε is 16 + 26i across c and −22 + 34i along c."]}, "run_times": {"this_property": ["r²SCAN single point with independent-particle optics (6 atoms, 640 k-points, 63 empty bands, k·p interpolation between the k-points): 20 min on 4 vCPUs (Intel Xeon)."]}}